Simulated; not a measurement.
{"formula": "MnCo3C", "space_group": "Pm-3m", "property": "relaxed structure and formation energy", "method": {"name": "r²SCAN", "program": "dft", "known_error": "On magnetic metals in our tests, it missed measured formation enthalpies by 0.08 eV per atom and volumes by 2% on average. Its competing phases and elements may have used any of our builds. Put on one zero, their energies agreed within 0.13 meV per atom in nine of ten, but about one magnetic run in fifty ended in another state."}, "notes": ["A learned potential took the relaxation's first steps, and DFT finished it. No distortion of lower symmetry was looked for, except any that an order of spins or orbitals brings, so the crystal may be unstable against one.", "The hull is built from a list of measured and predicted phases of these elements, in the same method. Most of those were relaxed by a learned potential and then loosely by DFT, which in a few left the potential's cell as it was.", "In our tests the cohesive energies of 22 transition metals missed by 0.4 eV per atom on average, and a compound carries its elements' errors in proportion.", "The states at the Fermi level are averaged over about 0.1 eV.", "Our list of phases has no other structure of this formula, so none was compared.", "The relaxed crystal is itself among the listed phases, one from the Materials Project.", "r²SCAN puts the magnetic metals Cr, Fe and Co too low in energy beside many of their compounds, so one that has been made can seem unstable, most of all where that element is among its competing phases. In our tests, the formation energies of CoSb, Co₂P, Zr₂Co, HfCo₂, FeGe, FeSi and Cr₃Si lay about 0.1 to 0.2 eV per atom above measured ones, but those of Pt's alloys with Cr or Fe (CrPt₃, FePt, FePt₃ and Fe₃Pt) lay about as far below.", "A non-collinear magnetic order, of which none was calculated, may be lower.", "r²SCAN can give a metal moments that are too large, or that the real one lacks, and can choose the wrong order."], "structure": {"cell": {"a": 3.749}, "sites": [["Mn", "1a", 0, 0, 0], ["Co", "3c", 0, 0.5, 0.5], ["C", "1b", 0.5, 0.5, 0.5]], "relaxed_in": "r²SCAN", "before_relaxation": {"source": "a calculated one from the Alexandria database", "space_group": "Pm-3m", "cell": {"a": 3.753}, "sites": [["Mn", "1a", 0, 0, 0], ["Co", "3c", 0, 0.5, 0.5], ["C", "1b", 0.5, 0.5, 0.5]]}}, "values": {"formation_energy_eV_per_atom": 0.026, "energy_above_hull_meV_per_atom": 116, "cohesive_energy_eV_per_atom": 4.98, "band_gap_eV": 0.0, "states_at_fermi_level_per_eV_per_atom": 0.46, "unenhanced_sommerfeld_coefficient_mJ_per_K2_per_mol_of_atoms": 1.08, "density_g_per_cm3": 7.68, "volume_Å3_per_atom": 10.54, "magnetic_order": "ferromagnetic", "kind_of_order_is_decided_in_this_method": true, "net_moment_μB_per_formula_unit": 7.69, "dimensions_of_bonding": 3, "is_polar": false, "nearest_neighbours_Å": {"Co–C": 1.87, "Mn–Co": 2.65}, "neighbours": {"Mn": "12 Co at 2.65 Å [cuboctahedron]", "Co": "2 C at 1.87 Å (180° apart), 4 Mn at 2.65 Å and 8 Co at 2.65 Å", "C": "6 Co at 1.87 Å [CCo₆ octahedron]"}, "shortest_distances_of_other_pairs_Å": {"Mn–Mn": 3.75}, "lowest_mixture_of_other_formulas": [{"formula": "MnCo2", "space_group": "Cmmm", "share_of_atoms": 0.6, "formation_energy_eV_per_atom": -0.151, "structure_is_from": "our own calculations"}, {"formula": "C", "share_of_atoms": 0.2}, {"formula": "Co", "share_of_atoms": 0.2}], "energy_above_that_mixture_meV_per_atom": 116}, "notes_on_the_results": {"notes": ["The formation energy is relative to antiferromagnetic δ-Mn (lower in r²SCAN than its usual form), ferromagnetic fcc Co (lower in r²SCAN than its usual form) and graphite."]}, "run_times": {"relaxation_and_ground_state": ["The learned potential PET-OMat, first guess at the structure, which DFT may not use (5 atoms): 12 s on 4 vCPUs (Intel Xeon).", "r²SCAN single point, 12 runs (spin-polarised): from 4 s (5 atoms, 256 k-points) to 24 s (10 atoms, 800 k-points) on 4 vCPUs (AMD EPYC), summing to 2.1 min.", "r²SCAN single point (20 atoms, 256 k-points, spin-polarised, light settings): 7 s on 16 vCPUs (AMD EPYC).", "r²SCAN relaxation (5 atoms, 686 k-points, spin-polarised, 6 steps): 10 s on 4 vCPUs (AMD EPYC).", "r²SCAN relaxation, 2 runs (10 atoms, 384 k-points, spin-polarised): 9 s (6 steps) and 11 s (7 steps) on 16 vCPUs (AMD EPYC).", "r²SCAN single point with band energies (5 atoms, 13×13×13 k-mesh, bands at 146 k-points, spin-polarised): 15 s on 4 vCPUs (AMD EPYC).", "Together these used 18 vCPU-minutes."]}}